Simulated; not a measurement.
{"formula": "Pd3Si", "space_group": "Pnma", "property": "relaxed structure and ground state", "method": {"name": "PBEsol", "program": "VASP 6.6.1", "in_general": "The crystal is relaxed with density functional theory in VASP, a plane-wave PAW code, using PBEsol, a GGA functional, with spin. DFT starts from a learned potential's guess (PET-MAD or PET-OMat) where that lies near the starting structure, and from the starting structure too where the guess goes far. A few collinear magnetic orders are tried wherever a moment survives, and the relaxation keeps the starting symmetry unless such an order lowers it. All this is at 0 K, for perfectly ordered crystals, without zero-point energy, spin–orbit coupling, a Hubbard U or long-range dispersion forces. VASP gives the energies, forces and stresses, and our own optimiser moves the atoms and the cell, with the stress corrected for the finite cutoff."}, "values": {"volume_Å3_per_atom": 14.2, "density_g_per_cm3": 10.15, "formation_energy_eV_per_atom": -0.654, "band_gap_eV": 0.0, "magnetic_order": "none"}, "structure": {"cell": {"a": 5.73, "b": 7.537, "c": 5.262}, "sites": [["Pd", "4c", 0.0045, 0.25, 0.0928], ["Pd", "8d", 0.1819, 0.0493, 0.6794], ["Si", "4c", 0.3991, 0.25, 0.9707]], "relaxed_in": "PBEsol", "starting_structure": "a calculated one from the Materials Project", "before_relaxation": {"space_group": "Pnma", "cell": {"a": 5.823, "b": 7.556, "c": 5.292}, "sites": [["Pd", "4c", 0.0054, 0.25, 0.0965], ["Pd", "8d", 0.1783, 0.0521, 0.6769], ["Si", "4c", 0.394, 0.25, 0.9701]]}}, "notes_on_the_results": {"notes": ["Relaxed Pd₃Si: space group Pnma, 16 atoms in the primitive cell, 14.20 Å³ per atom, 10.15 g/cm³", "Neighbours: Pd1 has 2 Si at 2.35 and 2.37 Å (121° apart) and 8 Pd at 2.77 to 2.92 Å. Pd2 has 3 Si (1 at 2.35, 1 at 2.49 and 1 at 2.55 Å) and 10 Pd at 2.77 to 3.03 Å. Si has 8 Pd at 2.35 to 2.55 Å. The shortest Si–Si distance is 3.69 Å.", "DFT ends in this structure both from the starting structure and from a learned potential's guess.", "Formation energy: −0.654 eV per atom, from fcc Pd (space group Fm-3m, ferromagnetic in PBEsol, unlike the real metal) and Si (space group Fd-3m).", "Magnetism: no moments. No lower state came from starting with parallel spins.", "Band gap (PBEsol): none, as the valence and conduction bands overlap, by at least 0.69 eV. The density of states at the Fermi level, averaged over about 0.1 eV, is 0.20 per eV per atom."]}, "run_times": {"this_calculation": ["VASP, PBEsol single point, 6 runs (16 atoms): from 56 s (24 k-points, spin-polarised, light settings) to 7.5 min (96 k-points, light settings) on 32 vCPUs, summing to 15 min.", "The learned potential PET-OMat, finite-difference Hessian to precondition DFT's relaxation, 3 runs (16 atoms): 8 to 14 s each on 4 vCPUs (AMD EPYC), summing to 35 s.", "VASP, PBEsol relaxation, 3 runs (16 atoms): from 2.5 min (36 k-points, 5 steps) to 15 min (80 k-points, 11 steps) on 32 vCPUs, summing to 21 min.", "VASP, PBEsol single point with band energies (16 atoms, 200 k-points, bands at 508 k-points): 15 min on 32 vCPUs (AMD EPYC).", "Together these used 27 vCPU-hours."]}}